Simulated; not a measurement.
{"formula": "La2MgRh4Ge3", "space_group": "P-4m2", "property": "relaxed structure and formation energy", "method": {"name": "r²SCAN", "program": "dft", "known_error": "On alloys and other crystals with few anions or none in our tests, it missed measured formation enthalpies by 0.05 eV per atom and volumes by 1.5% on average. Its competing phases and elements may have used any of our builds. Put on one zero, their energies agreed within 0.13 meV per atom in nine of ten, but about one magnetic run in fifty ended in another state."}, "notes": ["A learned potential took the relaxation's first steps, and DFT finished it. No distortion of lower symmetry was looked for, except any that an order of spins or orbitals brings, so the crystal may be unstable against one.", "The hull is built from a list of measured and predicted phases of these elements, in the same method. Most of those were relaxed by a learned potential and then loosely by DFT, which in a few left the potential's cell as it was.", "In our tests the cohesive energies of 22 transition metals missed by 0.4 eV per atom on average, and a compound carries its elements' errors in proportion.", "The states at the Fermi level are averaged over about 0.1 eV.", "A label such as Rh1 counts that element's sites, in the structure's order.", "The formation energy is relative to double hcp La, hcp Mg, fcc Rh and diamond Ge.", "Our list of phases has no other structure of this formula, so none was compared."], "values": {"formation_energy_eV_per_atom": -0.893, "energy_above_hull_meV_per_atom": 2, "cohesive_energy_eV_per_atom": 5.19, "band_gap_eV": 0.0, "states_at_fermi_level_per_eV_per_atom": 0.68, "unenhanced_sommerfeld_coefficient_mJ_per_K2_per_mol_of_atoms": 1.59, "density_g_per_cm3": 8.21, "volume_Å3_per_atom": 18.84, "magnetic_order": "none", "dimensions_of_bonding": 3, "is_polar": false, "nearest_neighbours_Å": {"Rh–Ge": 2.48, "Mg–Rh": 2.59, "La–Rh": 3.2}, "neighbours": {"La": "8 Rh (4 at 3.20 and 4 at 3.38 Å), 6 Ge (4 at 3.26 and 2 at 3.41 Å) and 2 Mg at 3.41 Å [1 more Ge at 3.95 Å]", "Mg": "4 Rh at 2.59 Å, 4 Ge at 2.97 Å and 4 La at 3.41 Å [distorted cuboctahedron]", "Rh1 and Rh2": "4 Ge at 2.48 Å, 4 Rh at 2.97 Å and 4 La at 3.38 Å", "Rh3": "3 Ge (1 at 2.50 and 2 at 2.59 Å), 2 Mg at 2.59 Å and 4 La at 3.20 Å", "Ge1": "4 Rh at 2.59 Å, 4 Mg at 2.97 Å and 4 La at 3.41 Å [distorted cuboctahedron]", "Ge2": "5 Rh (4 at 2.48 and 1 at 2.50 Å) and 4 La at 3.26 Å"}, "shortest_distances_of_other_pairs_Å": {"Ge–Ge": 3.97}, "lowest_mixture_of_other_formulas": [{"formula": "La3Rh4Ge4", "space_group": "Immm", "share_of_atoms": 0.733, "formation_energy_eV_per_atom": -0.993, "structure_is_from": "the Materials Project"}, {"formula": "Mg3Rh4Ge", "space_group": "R-3m", "share_of_atoms": 0.267, "formation_energy_eV_per_atom": -0.626, "structure_is_by_analogy": true}], "energy_above_that_mixture_meV_per_atom": 2}, "structure": {"cell": {"a": 4.207, "c": 10.647}, "sites": [["La", "2g", 0, 0.5, 0.2521], ["Mg", "1a", 0, 0, 0], ["Rh", "1c", 0.5, 0.5, 0.5], ["Rh", "1d", 0, 0, 0.5], ["Rh", "2g", 0, 0.5, 0.8581], ["Ge", "1b", 0.5, 0.5, 0], ["Ge", "2g", 0, 0.5, 0.6234]], "relaxed_in": "r²SCAN", "before_relaxation": {"source": "a calculated one from the Alexandria database", "space_group": "P-4m2", "cell": {"a": 4.227, "c": 10.724}, "sites": [["La", "2g", 0, 0.5, 0.2538], ["Mg", "1a", 0, 0, 0], ["Rh", "1c", 0.5, 0.5, 0.5], ["Rh", "1d", 0, 0, 0.5], ["Rh", "2g", 0, 0.5, 0.8583], ["Ge", "1b", 0.5, 0.5, 0], ["Ge", "2g", 0, 0.5, 0.6246]]}}, "notes_on_the_results": {"notes": ["The relaxed crystal is itself among the listed phases, one from Alexandria.", "No lower state came from starting with parallel or opposed spins."]}, "run_times": {"relaxation_and_ground_state": ["The learned potential PET-MAD, first guess at the structure, which DFT may not use (10 atoms): 13 s on 4 vCPUs (AMD EPYC).", "r²SCAN single point, 12 runs: from 8 s (10 atoms, 216 k-points, light settings) to 2.0 min (20 atoms, 108 k-points, spin-polarised, light settings) on 4 vCPUs, summing to 6.2 min.", "r²SCAN single point (20 atoms, 98 k-points, spin-polarised, light settings): 16 s on 16 vCPUs (AMD EPYC).", "r²SCAN relaxation (10 atoms, 196 k-points, 6 steps): 29 s on 4 vCPUs (Intel Xeon Platinum 8488C).", "r²SCAN single point with band energies (10 atoms, 256 k-points, bands at 126 k-points): 41 s on 4 vCPUs (Intel Xeon 6975P-C).", "Together these used 35 vCPU-minutes."]}}